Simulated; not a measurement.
{"title": "The residual resistivity of amorphous Ta45C30N25", "composition, at.%": {"Ta": 45.0, "C": 30.0, "N": 25.0}, "series": ["The residual resistivity of amorphous Ta–C–N with Ta:C about 3:2", "The residual resistivity of amorphous Ta–C–N with about 25 at.% N"], "method": "The Kubo–Greenwood formula, summed by our own script on the levels and velocities of plane-wave PAW DFT in VASP 6.6.1, in r²SCAN, PBEsol and LDA, all on structures that PBEsol relaxed at 520 eV on 2×2×2 k-points. Each method has one self-consistent run on each cell, on 8 other inequivalent k-points, at 400 eV, with a Gaussian smearing of 0.1 eV and the PBE PAW datasets C, N and Ta. The runs have no spin, and no moments were tried. A periodic cell conducts perfectly by itself, so each one's conductivity, as a mean over directions, was summed with an added scattering rate η of 0.1 to 0.5 eV (a Lorentzian's half width), and fitted to 1/(ρ + aη) + cη. The result is the cells' mean ρ, and the extrapolation is our own. The atoms are at rest, so it leaves out phonons, as well as grain boundaries, surfaces, spin–orbit coupling and localisation beyond the cell.", "structures found by": "Three glasses of 140 atoms in a cube were quenched on the learned potential PET-MAD-XS, which has no spin, with every mass set to 40 u. Each random packing was held at 4200 K for 4 ps, cooled to 1260 K at a fixed volume, in 5 or 20 ps, and then further at zero pressure. The learned potential PET-MAD relaxed its atoms, and PBEsol then relaxed those and its volume. That is a far faster quench than any real one, and a deposited film may be less dense, differently ordered, partly crystalline or of several phases.", "our tests": "We haven't tested the size of the glass's cell, or the speed of its quench.", "lab check": "This method missed its lab check on glasses. r²SCAN (or PBEsol, for one with moments) was off by a factor of 1.5 on average, where our limit for passing is 1.35, against the measured resistivities of 14 amorphous alloys of transition metals with Si, Al or N. It was too low for 12 of them, and sevenfold too low for the richest in Si. It also put two of Ti with Si in the wrong order, among three pairs that differ only in composition. All were of two elements, only one had N, and none had Cu, Ru, Rh, Ir, B, C, O or two transition metals.", "doubts": ["Some of these results are doubtful; see the notes after them."], "results": {"r²SCAN": {"the residual resistivity, in µΩ·cm": 307, "the same from each cell alone, µΩ·cm": [285, 332, 304], "the same from η of 0.2 to 0.6 eV, µΩ·cm": 304, "states at the Fermi level, per eV and atom": 0.28}, "PBEsol": {"the residual resistivity, in µΩ·cm": 287, "the same from each cell alone, µΩ·cm": [271, 302, 288], "the same from η of 0.2 to 0.6 eV, µΩ·cm": 284, "states at the Fermi level, per eV and atom": 0.3}, "LDA": {"the residual resistivity, in µΩ·cm": 286, "the same from each cell alone, µΩ·cm": [271, 300, 288], "the same from η of 0.2 to 0.6 eV, µΩ·cm": 283, "states at the Fermi level, per eV and atom": 0.3}}, "the methods' range, as % of their mean": 7, "each element's rough share of the states at the Fermi level within the atoms' spheres, in r²SCAN, %": {"Ta": 84, "C": 9, "N": 7}, "the relaxed cells, in PBEsol": {"density, g/cm³": 12.4, "shortest and typical distance from an atom of the first element to the nearest of the second, Å": {"N–N": [2.45, 2.7], "N–C": [1.45, 2.76], "N–Ta": [1.9, 2.03], "C–C": [1.37, 2.63], "C–Ta": [2.0, 2.11], "Ta–Ta": [2.73, 2.92]}}, "the first cell": {"vectors, Å": [[11.851, 0.0, 0.0], [0.0, 11.851, 0.0], [0.0, 0.0, 11.851]], "atoms, Å": [["C", 8.64, 9.31, 6.98], ["C", 1.05, 3.92, 3.92], ["C", 3.8, 3.93, 3.18], ["C", 0.55, 1.7, 10.13], ["C", 7.84, 0.69, 0.08], ["C", 1.0, 11.5, 2.06], ["C", 7.11, 6.16, 5.91], ["C", 2.47, 10.07, 4.26], ["C", 5.74, 10.78, 11.06], ["C", 2.55, 6.84, 9.26], ["C", 6.08, 8.96, 5.58], ["C", 7.69, 4.85, 3.22], ["C", 3.21, 9.4, 0.83], ["C", 5.89, 10.87, 2.41], ["C", 1.72, 2.58, 10.28], ["C", 10.09, 10.8, 10.6], ["C", 1.73, 2.7, 1.12], ["C", 10.14, 10.14, 11.85], ["C", 1.44, 11.67, 7.47], ["C", 5.63, 0.43, 5.85], ["C", 10.45, 2.74, 3.53], ["C", 11.38, 8.82, 5.54], ["C", 3.5, 0.59, 0.48], ["C", 10.22, 7.27, 11.7], ["C", 11.77, 5.25, 1.01], ["C", 3.27, 3.79, 8.19], ["C", 10.32, 4.22, 10.73], ["C", 2.85, 1.17, 3.48], ["C", 5.08, 11.67, 6.97], ["C", 10.32, 5.05, 5.17], ["C", 10.32, 6.12, 6.13], ["C", 8.8, 5.59, 2.52], ["C", 3.97, 0.3, 4.03], ["C", 4.76, 3.98, 6.11], ["C", 10.99, 1.38, 0.82], ["C", 6.39, 5.51, 3.43], ["C", 7.51, 8.73, 0.96], ["C", 8.75, 6.58, 8.48], ["C", 3.61, 9.3, 9.45], ["C", 2.6, 6.48, 1.61], ["C", 3.94, 6.59, 6.19], ["C", 3.78, 4.35, 7.04], ["N", 1.29, 7.76, 3.58], ["N", 7.96, 11.04, 4.61], ["N", 2.98, 1.83, 6.29], ["N", 1.35, 10.72, 10.76], ["N", 9.51, 1.42, 6.15], ["N", 5.09, 7.74, 11.37], ["N", 5.68, 2.1, 9.55], ["N", 5.78, 7.4, 8.59], ["N", 8.43, 2.5, 9.88], ["N", 8.79, 8.46, 3.54], ["N", 0.48, 5.12, 9.0], ["N", 3.88, 5.22, 10.97], ["N", 7.86, 9.33, 9.71], ["N", 0.12, 1.09, 4.88], ["N", 0.03, 8.09, 8.37], ["N", 7.58, 0.08, 8.09], ["N", 9.73, 3.76, 8.04], ["N", 3.58, 0.51, 9.38], ["N", 6.18, 2.55, 4.0], ["N", 6.44, 4.7, 9.36], ["N", 8.22, 1.19, 2.94], ["N", 7.76, 6.04, 11.4], ["N", 7.36, 3.26, 6.87], ["N", 10.92, 10.62, 7.66], ["N", 10.21, 0.86, 8.8], ["N", 5.75, 5.27, 0.96], ["N", 0.31, 2.56, 7.27], ["N", 5.28, 7.86, 2.66], ["N", 1.4, 6.02, 5.77], ["N", 7.99, 3.58, 0.84], ["N", 5.28, 2.53, 0.57], ["N", 3.12, 9.3, 6.66], ["N", 0.97, 7.8, 11.48], ["N", 11.44, 9.09, 2.04], ["N", 10.5, 10.9, 3.74], ["Ta", 10.82, 11.29, 1.78], ["Ta", 7.09, 6.69, 1.68], ["Ta", 5.76, 5.9, 10.87], ["Ta", 6.5, 0.51, 3.9], ["Ta", 11.32, 0.68, 6.84], ["Ta", 3.09, 5.0, 5.01], ["Ta", 5.41, 9.31, 0.98], ["Ta", 5.62, 3.54, 8.1], ["Ta", 3.88, 7.8, 7.91], ["Ta", 0.86, 9.63, 7.06], ["Ta", 11.73, 6.87, 4.74], ["Ta", 3.58, 2.27, 1.82], ["Ta", 11.82, 3.27, 0.11], ["Ta", 2.1, 1.77, 8.09], ["Ta", 3.54, 10.76, 11.03], ["Ta", 3.11, 8.37, 2.7], ["Ta", 9.48, 5.26, 0.5], ["Ta", 4.24, 2.26, 4.76], ["Ta", 5.71, 8.98, 9.89], ["Ta", 3.92, 1.98, 10.71], ["Ta", 8.73, 6.55, 4.38], ["Ta", 1.17, 6.52, 7.76], ["Ta", 10.83, 4.76, 2.95], ["Ta", 4.36, 10.36, 5.18], ["Ta", 3.06, 7.14, 11.46], ["Ta", 5.49, 7.06, 4.81], ["Ta", 8.56, 4.65, 9.65], ["Ta", 11.4, 3.37, 9.08], ["Ta", 7.14, 7.74, 7.21], ["Ta", 2.04, 0.31, 5.32], ["Ta", 9.47, 9.63, 4.94], ["Ta", 3.09, 11.19, 2.28], ["Ta", 9.31, 2.35, 1.77], ["Ta", 1.52, 8.81, 9.72], ["Ta", 3.39, 10.89, 7.95], ["Ta", 9.7, 1.09, 10.88], ["Ta", 10.21, 7.91, 7.17], ["Ta", 11.73, 6.06, 10.83], ["Ta", 1.8, 4.53, 2.11], ["Ta", 9.15, 10.71, 8.64], ["Ta", 5.72, 0.32, 0.77], ["Ta", 9.73, 0.88, 4.27], ["Ta", 4.42, 5.81, 2.44], ["Ta", 6.55, 4.15, 5.2], ["Ta", 7.05, 2.46, 11.29], ["Ta", 11.59, 3.22, 5.26], ["Ta", 5.84, 0.13, 9.18], ["Ta", 7.91, 10.41, 11.48], ["Ta", 1.08, 9.71, 0.68], ["Ta", 1.33, 0.76, 0.15], ["Ta", 2.39, 4.58, 9.88], ["Ta", 9.59, 8.57, 1.27], ["Ta", 0.08, 11.5, 9.33], ["Ta", 6.28, 3.61, 2.15], ["Ta", 0.47, 9.73, 3.83], ["Ta", 6.85, 9.27, 3.49], ["Ta", 8.7, 5.14, 6.91], ["Ta", 0.56, 7.17, 1.67], ["Ta", 7.05, 10.64, 6.39], ["Ta", 0.54, 1.78, 2.83], ["Ta", 8.6, 2.02, 7.86], ["Ta", 2.49, 7.89, 5.35], ["Ta", 8.67, 7.53, 10.33]]}, "notes_on_the_results": {"doubts": ["Above about 300 µΩ·cm, localisation and the functionals' too small gaps matter, so the true value may be far higher.", "Up to 19 of a cell's light atoms ended within 1.6 Å of another, and so are bonded to each other.", "A glass began to crystallise in its first quench, and was cooled again faster."]}, "run_times": ["melting and quenching, on the learned potential PET-MAD-XS, 3 runs (140 atoms): 1,836 to 2,158 s each on 4 vCPUs (AMD EPYC).", "relaxations with the learned potential PET-MAD, and not DFT, 3 runs (140 atoms): 21 to 41 s each on 4 vCPUs (AMD EPYC).", "PBEsol relaxation, in VASP, 7 runs (140 atoms): 386 to 2,040 s each on 32 vCPUs (AMD EPYC, Intel Xeon).", "r²SCAN single point with optical matrix elements, in VASP, 3 runs (140 atoms): 415 to 568 s each on 32 vCPUs (AMD EPYC, Intel Xeon).", "PBEsol single point with optical matrix elements, in VASP, 3 runs (140 atoms): 299 to 479 s each on 32 vCPUs (AMD EPYC, Intel Xeon).", "LDA single point with optical matrix elements, in VASP, 3 runs (140 atoms): 262 to 530 s each on 32 vCPUs (AMD EPYC)."]}